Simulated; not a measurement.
{"formula": "Ra5Al5Pb", "space_group": "P-6m2", "property": "plasma frequency and Fermi velocity", "method": {"name": "r²SCAN", "program": "The DFT code and BoltzTraP2 26.3.1", "known_error": "In our tests on 28 metals, its plasma frequencies missed the measured ones by 13% in the median and were mostly too high, most of all in the magnets Fe and FeSn, at 1.7 and 2.6 times the measured."}, "notes": ["BoltzTraP2 interpolated the bands from 56 irreducible k-points. The sums over the Fermi surface are at 300 K, without spin–orbit coupling. The plasma frequency is Drude's, unscreened. All electrons are taken to have one mean free path λ, which isn't calculated. Correlations that make electrons heavier are left out.", "The remaining notes are on the crystal's structure and ground state.", "Nearly all the compounds of Ra from which the hull is built are copies of like elements' compounds, so a missing competing phase is likelier than usual."], "values": {"plasma_frequency_eV": 1.84, "rms_fermi_velocity_1e5_m_per_s": 3.66, "resistivity_times_mean_free_path_1e-16_ohm_m2": 58.0, "lowest_plasma_frequency_eV": 1.52, "highest_plasma_frequency_eV": 2.34, "resistivity_times_mean_free_path_along_best_axis_1e-16_ohm_m2": 39.8, "resistivity_times_mean_free_path_along_worst_axis_1e-16_ohm_m2": 75.2}, "structure": {"cell": {"a": 6.444, "c": 11.131}, "sites": [["Ra", "1a", 0, 0, 0], ["Ra", "2h", "1/3", "2/3", 0.3309], ["Ra", "2i", "2/3", "1/3", 0.2025], ["Al", "2g", 0, 0, 0.3574], ["Al", "3k", 0.8044, 0.1956, 0.5], ["Pb", "1c", "1/3", "2/3", 0]], "relaxed_in": "r²SCAN", "starting_structure": "a calculated one, made by putting other elements into a structure from the Materials Project or the Crystallography Open Database, with its cell estimated from like compounds, by learned potentials and a fit to DFT's volumes"}, "ground_state": {"method": "r²SCAN", "program": "dft", "energy_above_hull_meV_per_atom": 0, "magnetic_order": "none"}, "notes_on_the_results": {"notes": ["The plasma frequency is 1.52 eV in the ab plane and 2.34 along c, with a root mean square of 1.84. On their own k-mesh, these sums have 0.35 states per eV and atom at the Fermi level.", "The resistivity times λ is 75.2 × 10⁻¹⁶ Ω m² in the ab plane and 39.8 along c, with a harmonic mean of 58.0."]}, "run_times": {"this_property": ["r²SCAN single point with band energies (11 atoms, 144 k-points, bands at 24 k-points): 32 s on 4 vCPUs (AMD EPYC).", "r²SCAN single point with band energies, 2 runs (11 atoms, 144 k-points): 27 s (bands at 56 k-points) and 43 s (bands at 320 k-points) on 16 vCPUs.", "BoltzTraP2, band interpolation and Boltzmann transport, 2 runs (11 atoms, 5 bands): 3 s (24 irreducible k-points) and 3 s (56 irreducible k-points) on 4 vCPUs (AMD EPYC).", "Together these used 21 vCPU-minutes."]}}